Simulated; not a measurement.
{"formula": "Ni3Ge2S2", "space_group": "R-3m", "property": "optical response and colour of a metal", "method": {"name": "r²SCAN", "program": "dft", "known_error": "In our tests on 21 metals, its reflectance near 633 nm missed the measured one by 4 percentage points in the median, but by 19 to 28 in copper, TiN and AuAl₂, and in an earlier test by 38 in VN."}, "notes": ["The spectrum is that of independent particles, without local fields or spin–orbit coupling. The free electrons' damping isn't calculated, but taken as 0.1 eV. The transitions between bands are smeared by 0.1 eV, and their lifetimes, which would smooth peaks and dips, are left out.", "A reflectance is a flat surface's at normal incidence, and the colour is that of its mirror reflection in daylight. They and ε are means over polarisations. The film is free-standing and has that mean ε, and the sunlight is AM1.5G. The sphere is far smaller than the wavelength, and a value for a range is a mean over photon energy. The dip is the lowest clear local minimum from 390 to 750 nm, and its place is only rough.", "The lowest plasmon is taken as the first energy at which ε₁ rises through zero with an ε₂ under 2, or under 5 if that zero is sharp. The strongest peak of energy loss can lie far higher. Over 8 eV ε₁ often grazes zero, so the plasmon can be many eV wide, and another zero could have counted. Its energy hasn't been tested against measurement."], "values": {"unscreened_plasma_energy_of_free_electrons_eV": 3.11, "least_unscreened_plasma_energy_over_polarisations_eV": 2.89, "polarisation_of_plasmon_and_onset": "across c", "lowest_plasmon_eV": 20.21, "interband_onset_eV": null, "reflectance_percent": {"450 nm": 47, "550 nm": 50, "633 nm": 52, "650 nm": 52}, "permittivity_at_633_nm": {"ε1": 1.4, "ε2": 20}, "dip_in_reflectance": {"wavelength_nm": 460, "reflectance_percent": 46}, "interband_ε2": {"0.5 eV": 64, "0.75 eV": 36, "1 eV": 26, "1.25 eV": 27, "1.5 eV": 24, "2 eV": 20, "3 eV": 15, "5 eV": 8.3}, "colour_CIELAB": {"L*": 76, "a*": 1, "b*": 3, "C*": 4}, "sunlight_absorbed_by_an_opaque_piece_percent": 46, "daylight_through_a_10_nm_film_percent": 26, "width_of_hyperbolic_range_eV": 0.0, "absorption_of_a_small_sphere_in_water_um2_per_um3": {"400 to 700 nm": 14, "700 to 1350 nm": 5.4}, "mean_interband_ε2_from_800_to_2500_nm": 32}, "structure": {"cell": {"a": 5.328, "c": 12.39}, "sites": [["Ni", "9d", 0.5, 0, 0.5], ["Ge", "3a", 0, 0, 0], ["Ge", "3b", 0, 0, 0.5], ["S", "6c", 0, 0, 0.2869]], "relaxed_in": "r²SCAN", "starting_structure": "a calculated one from the Alexandria database"}, "ground_state": {"method": "r²SCAN", "program": "dft", "energy_above_hull_meV_per_atom": 141, "magnetic_order": "none"}, "notes_on_the_results": {"notes": ["The free electrons' plasma energy is 3.11 eV (3.2 across c and 2.9 along c). The plasmon is given for light polarised across c, where the crystal conducts best. That polarisation's ε₁ first rises through zero at 1.02 eV, but with an ε₂ of 30 that is too damped to count as a plasmon. The lowest zero that is sharp, or has little loss, is the plasmon at 20.21 eV.", "For light polarised across c, the ε₂ of the transitions between bands is already over 1 at 0.3 eV, the lowest energy that is looked at, so no onset is given. A clear window, in which it stays under 1 just above the plasmon, is looked for only where the plasmon lies under 5 eV.", "At 633 nm, by axis, ε is −0.18 + 23i across c and 4.7 + 14i along c. Depending on the polarisation, it reflects 56% across c and 43% along c, a contrast of 13 points.", "The absorption of a small sphere of it in water has no strong, clear peak between 0.5 and 5 eV, but rises to 58 μm² per μm³ by 5 eV. The sphere's plasmon needs ε₁ near −3.5 and a small ε₂.", "From 1.84 eV to 4.32 eV, ε₁ is negative for one polarisation and positive for another, and that is the widest of several such stretches. But to count as hyperbolic it has to be larger in size than ε₂ in both, and no such range is 0.05 eV wide. Within that stretch it comes nearest at 3.35 eV, where ε is −3.8 + 14i across c and 5.0 + 18i along c."]}, "run_times": {"this_property": ["r²SCAN single point with independent-particle optics (7 atoms, 676 k-points, 338-point k-mesh for the optics, 96 bands, k·p interpolation between the k-points): 48 s on 4 vCPUs (AMD EPYC)."]}}